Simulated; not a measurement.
{"formula": "Pd8GaBi2", "space_group": "C2/m", "property": "relaxed structure and formation energy", "method": {"name": "r²SCAN", "program": "dft", "known_error": "On alloys and other crystals with few anions or none in our tests, it missed measured formation enthalpies by 0.05 eV per atom and volumes by 1.5% on average. Its competing phases and elements may have used any of our builds. Put on one zero, their energies agreed within 0.13 meV per atom in nine of ten, but about one magnetic run in fifty ended in another state."}, "notes": ["A learned potential took the relaxation's first steps, and DFT finished it. No distortion of lower symmetry was looked for, except any that an order of spins or orbitals brings, so the crystal may be unstable against one.", "The values with spin–orbit coupling rest on a further run, with no atom moved. All the others leave it out. In our tests on four compounds of Pb, formation energies lay 0.12 eV per atom below measured enthalpies on average without the coupling, and 0.03 below with it.", "The hull is built from a list of measured and predicted phases of these elements, in the same method. Most of those were relaxed by a learned potential and then loosely by DFT, which in a few left the potential's cell as it was.", "In our tests the cohesive energies of 22 transition metals missed by 0.4 eV per atom on average, and a compound carries its elements' errors in proportion.", "Without spin–orbit coupling, which lowers free atoms of Tl, Pb, Bi and Po, the cohesive energy is too high.", "The states at the Fermi level are averaged over about 0.1 eV.", "A label such as Pd1 counts that element's sites, in the structure's order.", "The formation energy is relative to fcc Pd (ferromagnetic in r²SCAN, unlike the real metal; the moments lower that metal by about 10 meV per Pd atom), α-Ga and rhombohedral Bi.", "Our list of phases has no other structure of this formula, so none was compared."], "values": {"formation_energy_eV_per_atom": -0.309, "energy_above_hull_meV_per_atom": 41, "cohesive_energy_eV_per_atom": 3.96, "band_gap_eV": 0.0, "states_at_fermi_level_per_eV_per_atom": 0.35, "unenhanced_sommerfeld_coefficient_mJ_per_K2_per_mol_of_atoms": 0.84, "density_g_per_cm3": 11.92, "volume_Å3_per_atom": 16.95, "magnetic_order": "none", "formation_energy_with_spin_orbit_eV_per_atom": -0.272, "band_gap_with_spin_orbit_eV": 0.0, "states_at_fermi_level_with_spin_orbit_per_eV_per_atom": 0.37, "dimensions_of_bonding": 3, "is_polar": false, "nearest_neighbours_Å": {"Pd–Ga": 2.57, "Pd–Bi": 2.72}, "neighbours": {"Pd1": "1 Ga at 2.59 Å, 8 Pd at 2.76 to 3.26 Å and 3 Bi (2 at 2.85 and 1 at 3.53 Å)", "Pd2": "1 Ga at 2.57 Å, 6 Pd at 2.77 to 3.00 Å and 3 Bi (2 at 2.77 and 1 at 2.79 Å)", "Pd3": "3 Bi (1 at 2.72 and 2 at 2.98 Å) and 7 Pd at 2.77 to 3.00 Å", "Pd4": "2 Ga at 2.63 Å, 1 Bi at 2.74 Å and 10 Pd at 2.76 to 3.27 Å", "Ga": "8 Pd (2 at 2.57, 2 at 2.59 and 4 at 2.63 Å) [distorted cube]", "Bi": "11 Pd (9 at 2.72 to 2.98 and 2 at 3.52 to 3.53 Å)"}, "shortest_distances_of_other_pairs_Å": {"Bi–Bi": 3.65}, "lowest_mixture_of_other_formulas": [{"formula": "Pd3Bi", "space_group": "Pmma", "share_of_atoms": 0.727, "formation_energy_eV_per_atom": -0.239, "structure_is_from": "the Materials Project"}, {"formula": "Pd2Ga", "space_group": "Pnma", "share_of_atoms": 0.273, "formation_energy_eV_per_atom": -0.645, "structure_is_from": "the Materials Project"}], "energy_above_that_mixture_meV_per_atom": 41}, "structure": {"cell": {"a": 14.834, "b": 4.253, "c": 6.15, "beta": 106.05}, "sites": [["Pd", "4i", 0.0814, 0, 0.4308], ["Pd", "4i", 0.1622, 0, 0.9254], ["Pd", "4i", 0.3415, 0, 0.7898], ["Pd", "4i", 0.4725, 0, 0.2237], ["Ga", "2a", 0, 0, 0], ["Bi", "4i", 0.3049, 0, 0.3315]], "relaxed_in": "r²SCAN", "before_relaxation": {"source": "a calculated one from the Alexandria database", "space_group": "C2/m", "cell": {"a": 14.939, "b": 4.329, "c": 6.088, "beta": 104.45}, "sites": [["Pd", "4i", 0.0826, 0, 0.4319], ["Pd", "4i", 0.1614, 0, 0.9208], ["Pd", "4i", 0.3448, 0, 0.7971], ["Pd", "4i", 0.4719, 0, 0.2354], ["Ga", "2a", 0, 0, 0], ["Bi", "4i", 0.2996, 0, 0.3307]]}}, "notes_on_the_results": {"notes": ["No lower state came from starting with parallel spins."]}, "run_times": {"relaxation_and_ground_state": ["The learned potential PET-MAD, first guess at the structure, which DFT may not use (11 atoms): 13 s on 4 vCPUs (AMD EPYC).", "r²SCAN single point, 2 runs (11 atoms): 18 s (200 k-points, light settings) and 19 s (64 k-points, spin-polarised) on 4 vCPUs (Intel Xeon).", "r²SCAN single point, 3 runs (11 atoms): from 8 s (200 k-points, spin-polarised, light settings) to 14 s (512 k-points) on 16 vCPUs, summing to 31 s.", "r²SCAN relaxation (11 atoms, 200 k-points, 6 steps): 14 s on 16 vCPUs (AMD EPYC).", "r²SCAN single point with band energies (11 atoms, 240 k-points, bands at 348 k-points): 16 s on 16 vCPUs (AMD EPYC).", "r²SCAN single point with density of states (11 atoms, 135 k-points, 1,080-point k-mesh for the density of states): 14 s on 16 vCPUs (AMD EPYC).", "r²SCAN+SOC single point with density of states (11 atoms, 135 k-points, 1,080-point k-mesh for the density of states): 61 s on 16 vCPUs (AMD EPYC).", "Together these used 40 vCPU-minutes."]}}